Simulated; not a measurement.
{"film": "amorphous Al₂O₃", "guest": "K", "method": "Plane-wave PAW DFT in our DFT code, at Γ, in fixed periodic cells with one added atom of the guest. Many starts were proposed by a learned potential, and r²SCAN found every structure here, with a cutoff of 330 eV, coarse grids and a held total spin. Energies are single points at those structures, with a free spin and the program's search for lower electronic states, in r²SCAN, r²SCAN+rVV10 and PBEsol at 570 eV, and in HSE06 and DD-PBE0 at 510 eV. (The cutoffs are smooth, and the program's warnings quote their upper ends, 10% higher.) Another method may prefer another site, spin or path than r²SCAN's. DD-PBE0 is PBE0 with 1/ε∞ of exact exchange, here 0.36. A full shell with a wide gap was tested for a magnetic state only in r²SCAN. There is no spin–orbit coupling, and no thermal or zero-point term. A cell's highest filled and lowest empty Kohn–Sham levels are given where they lie at the guest, shifted for its images, which can put them outside the gap.", "cells": "The film is modelled by 6 periodic cells, with no surface, which were chosen from 8 for a low energy and a wide gap. First the learned potential PET-MAD-S 1.6 quenched them from the melt at a median rate of about 60 K/ps, with springs to keep hot anions from pairing. r²SCAN, in an earlier build of our DFT code, then aged each by keeping whichever of over 100 local disturbances lowered it, and r²SCAN+rVV10 relaxed it to zero stress. This record uses 4 of them.", "check_against_measurements": "We found no measured energy of solution or charge level to check these against. Ten ions' bonds in silica, two silicate glasses and As₂Se₃ were a mean of 3.7% from those in X-ray absorption, and mostly too long, which missed our mark of 3%. The measured ions have compensating charges nearby, which these lack, and six are in a glass of another composition.", "known_errors": "Cells scatter by a median 0.14 eV, and in 10 trials another seed's first search moved the stablest energy by a mean of 0.15 eV (each about 6% of a typical one), and at worst by 0.65 eV. In cells four times as large, 9 energies at charge +1 moved by a mean of 0.02 eV (about 1%), 16 at +2 by 0.10 eV (2%), and 10 at higher charges by 0.25 eV (5%), and at worst by 0.53 eV. About a tenth of charged sites have a potential that is centred away from the guest, and can be further off. VASP's r²SCAN, at the same structures, differed from 21 energies of solution by a mean of 0.04 eV (1.5%). A search twice as hard found a site over 0.1 eV lower for 16 of 81 charges, and ended that much higher for 3. Real films have rarer and deeper sites, and other defects, than a few small cells do, and their density may differ.", "film_alone": {"atoms_in_a_cell": {"Al": 44, "O": 66}, "density_g_per_cm3": 3.18, "r²SCAN_permittivity_at_Γ_as_a_median_of_three_cells": {"static": 7.99, "optical": 2.79}, "gap_at_Γ_eV": {"r²SCAN": 4.46, "r²SCAN+rVV10": 4.38, "PBEsol": 3.7, "HSE06": 5.53, "DD-PBE0": 7.41}}, "definitions": "An energy of solution is that of moving one atom from its own crystal (bcc K, relaxed in each semilocal method on a dense mesh), or from the vacuum, to the lowest site found in a cell. Any electrons go to or from the middle of that method's gap. A real contact sets another Fermi level, and each eV higher adds the charge × 1 eV, so a negative energy needn't mean that the metal dissolves. A charge is the whole cell's, and needn't be the guest's oxidation state. Its images are corrected by Kumagai and Oba's scheme. Charges from 0 to +1 were tried. A learned potential relaxed over 100 starts in a cell, in its voids and its bonds, and at each charge r²SCAN relaxed the lowest few and some others. The guest replaces no atom, so a slow reaction with the film could end lower. A charge has values only if r²SCAN leaves no loose electron, hole or spin in the film in at least half of the cells, though the film's own bonds may take up or give a pair of electrons. A level under 0 or over the gap lies in a band. Two of the film's atoms count as bonded up to 0.33 Å over their covalent radii's sum, unless both are Si, Ge, B or P and they share two or more N, O or C neighbours. A bond is listed as broken or made only if their distance also changes by over 0.5 Å, and a metal's contacts with metals, Si or Ge aren't listed.", "stablest_charge_at_mid-gap": {"r²SCAN": "+1", "r²SCAN+rVV10": "+1", "PBEsol": "+1", "HSE06": "+1", "DD-PBE0": "+1"}, "its_mean_energy_of_solution_eV": {"from_its_crystal": {"r²SCAN+rVV10": -1.48}, "from_the_free_atom": {"r²SCAN": -2.06, "r²SCAN+rVV10": -2.39, "PBEsol": -2.13, "HSE06": -2.07, "DD-PBE0": -2.37}}, "references'_moments_μB": {"the_free_atom": 1.0}, "methods_agree_on": {"the_sign_from_its_crystal": true, "the_sign_from_the_free_atom": true}, "by_charge": {"+1": {"mean_from_its_crystal_eV": {"r²SCAN+rVV10": -1.48}, "mean_from_the_free_atom_eV": {"r²SCAN": -2.06, "r²SCAN+rVV10": -2.39, "PBEsol": -2.13, "HSE06": -2.07, "DD-PBE0": -2.37}, "r²SCAN_lowest_sites": {"cell 1": {"from_its_crystal_eV": -1.52, "the_same_in_VASP_6.6.1_eV": -1.53, "charge_correction_in_that_eV": 0.21, "film's_bonds_changed": {"broken": {"Al–O": 1}, "made": {"Al–O": 1}}, "neighbours_Å": "O 2.48, O 2.55, O 2.56, O 2.58, O 2.65, O 2.90, O 3.05", "guest's_Bader_charge_e": 0.83, "cell's_moment_μB": 0, "atoms_within_3.6_Å_of_the_guest_xyz": "O 1.44 -1.84 0.83; O -2.15 -0.43 1.29; O 1.33 2.16 0.37; O 0.25 1.35 -2.18; O -2.11 0.24 -1.58; O 2.83 0.18 -0.59; Al -2.96 0.43 -0.12; O 1.66 -0.91 -2.40; Al 0.78 2.72 -1.19; Al 2.51 -1.59 -0.81; Al -1.42 1.29 -2.73; Al 0.26 -3.15 1.17; Al 2.99 1.46 0.61; O -0.87 3.30 -0.74; Al 1.99 0.87 -2.81"}, "cell 2": {"charge_correction_in_that_eV": 0.28, "film's_bonds_changed": {"broken": {"Al–O": 4}, "made": {"Al–O": 7}}, "neighbours_Å": "O 2.65, O 2.68, O 2.69, O 2.73, O 2.75, O 2.88, O 3.03, O 3.08, O 3.14", "guest's_Bader_charge_e": 0.84, "cell's_moment_μB": 0}, "cell 3": {"from_its_crystal_eV": -1.04, "charge_correction_in_that_eV": 0.26, "film's_bonds_changed": {"broken": {"Al–O": 2}, "made": {"Al–O": 4}}, "neighbours_Å": "O 2.46, O 2.71, O 2.71, O 2.80, Al 2.85, O 2.88, O 2.93, O 2.94, O 3.24", "guest's_Bader_charge_e": 0.83, "cell's_moment_μB": 0, "atoms_within_3.6_Å_of_the_guest_xyz": "O 1.76 1.14 -1.30; O 1.86 -1.80 0.81; O -1.40 2.26 0.52; O -2.21 -1.53 -0.76; Al -1.46 1.34 2.05; O 0.39 -2.23 -1.78; O 0.16 1.15 2.69; O -1.68 -0.39 2.37; Al 0.89 -2.93 -0.23; Al -1.29 -1.77 -2.28; O 1.20 2.86 0.92; O -1.33 2.06 -2.31; Al 2.22 2.53 -0.44; O -0.62 -3.31 0.51; Al -2.49 2.16 -0.96; Al 2.50 0.13 -2.44; O -1.36 -0.34 -3.23"}, "cell 4": {"from_its_crystal_eV": -1.26, "charge_correction_in_that_eV": 0.28, "film's_bonds_changed": "none", "neighbours_Å": "O 2.58, O 2.63, O 2.69, O 2.79, O 2.84, O 2.91, O 2.98, O 3.05, O 3.09, O 3.16", "guest's_Bader_charge_e": 0.84, "cell's_moment_μB": 0}}}}, "charges_with_no_value": {"0": "In r²SCAN an electron lies in the film, away from the guest, in most or all of the cells."}, "doubts": ["Some of these results are doubtful; see the notes after them."], "notes_on_the_results": {"doubts": ["At charge +1 in cell 2, the film ends 0.07 eV lower in r²SCAN once the guest is taken out again, and that gain isn't counted."]}, "run_times": ["relaxations with a learned potential, and not DFT, 16 runs (111 atoms): 4 to 26 s each on one shared H100.", "relaxations at each charge, in r²SCAN at the searches' cutoff, in our DFT code, 4 runs (111 atoms): 235 to 366 s each on 8 vCPUs (AMD EPYC).", "single points in r²SCAN, then r²SCAN+rVV10, then PBEsol, with the search for lower states, in our DFT code, 8 runs (110 to 111 atoms): 32 to 98 s each on 8 vCPUs (AMD EPYC).", "single points in HSE06, then DD-PBE0, with the search for lower states, in our DFT code, 8 runs (110 to 111 atoms): 12 to 21 s each on one H200.", "relaxations of the film with the guest taken out, in r²SCAN at the searches' cutoff, in our DFT code, 4 runs (110 atoms): 35 to 99 s each on 4 vCPUs (AMD EPYC).", "single points in r²SCAN, with the search for lower states, in our DFT code, 3 runs (110 atoms): 27 to 58 s each on 8 vCPUs (AMD EPYC).", "relaxations at each charge, in r²SCAN at the searches' cutoff, in our DFT code, 2 runs: 2 to 3 s each on 4 vCPUs (AMD EPYC).", "the free atom in r²SCAN, in our DFT code (1 atoms): 40 s on 8 vCPUs (AMD EPYC).", "the free atom in r²SCAN+rVV10, in our DFT code (1 atoms): 37 s on 8 vCPUs (AMD EPYC).", "the free atom in PBEsol, in our DFT code (1 atoms): 19 s on 8 vCPUs (AMD EPYC).", "the free atom in HSE06, in our DFT code (1 atoms): 25 s on 8 vCPUs (AMD EPYC).", "the free atom in DD-PBE0, in our DFT code (1 atoms): 47 s on 8 vCPUs (AMD EPYC).", "the guest's own crystal, relaxed in r²SCAN, in our DFT code (1 atoms): 12 s on 8 vCPUs (AMD EPYC).", "the guest's own crystal, relaxed in r²SCAN+rVV10, in our DFT code (1 atoms): 15 s on 8 vCPUs (AMD EPYC).", "the guest's own crystal, relaxed in PBEsol, in our DFT code (1 atoms): 11 s on 8 vCPUs (AMD EPYC)."]}